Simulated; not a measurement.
{"series": "Hf0.5Zr0.5O2 with n Sn on cation sites, in a cell of 32 formula units, stress-free", "what_changes": "the number n", "about": "These values are gathered from the members' own records, and the series may have further members that aren't given here. A pair of members is compared in the methods that have both. The methods disagree on it if two put it in opposite orders, each by more than any stated margin, and it's otherwise too close to tell if one is within that margin. Signs are counted likewise. A percentage is null where the mean size is within the margin. Agreement between methods doesn't show that they're right.", "quantities": [{"quantity": "the monoclinic (P2₁/c) phase's energy over the polar phase's, in meV per formula unit", "methods_and_checks": ["DFT, from structures that the learned potential PET-MAD proposed. Each semilocal functional has its own relaxations, and any other method is a single point on those of r²SCAN+rVV10. The nearest checks against measurements follow, for r²SCAN+rVV10. The tetragonal phase's energy over the monoclinic's at 0 K, against the heats of that change in hot HfO2 and ZrO2: 28% too high on 2 values (mark 30%); the change is 98% off. This missed our marks. Whether the dopants with which one lab found a high remanent polarisation (Y, La, Sr, Ba, Nd, Sm and Er) favour polar over monoclinic HfO2, at 6.25%, more than those with a low one (Al, Ga, In, Mg, Co and Ni): 42 of 42 pairs go the right way. This met our marks. The order within either group wasn't tested. Which way HfO2's phases move with more Y, Sr, Ba, Mg or Ce, against experiment: 5 of 6 go the right way. This met our marks. The wrong one is Mg's."], "members": [{"member": "n = 0 (Hf16Zr16O64)", "r²SCAN+rVV10": -38.9, "r²SCAN": -55.7, "PBEsol": -56.4, "LDA": -44.2, "HSE06": -65.6}, {"member": "n = 2 (Hf15Zr15Sn2O64)", "r²SCAN+rVV10": -34.3, "r²SCAN": -50.9, "PBEsol": -51.1, "LDA": -38.9, "HSE06": -61.2}, {"member": "n = 4 (Hf14Zr14Sn4O64)", "r²SCAN+rVV10": -28.6, "r²SCAN": -44.4, "PBEsol": -44.7, "LDA": -32.8, "HSE06": -55.1}, {"member": "n = 6 (Hf13Zr13Sn6O64)", "r²SCAN+rVV10": -25.4, "r²SCAN": -41.2, "PBEsol": -40.1, "LDA": -28.4, "HSE06": -54.5}, {"member": "n = 12 (Sn12Hf10Zr10O64)", "note": "No value, as the polar phase relaxed to a structure nearer to the Pbcn phase."}], "agreement": {"margin": 2.0, "all methods": {"on_each_member's_sign": {"agree": 4, "disagree": 0}, "on_each_pair's_order": {"agree": 5, "disagree": 0, "too_close_to_tell": 1}}, "r²SCAN against r²SCAN+rVV10": {"on_each_member's_sign": {"agree": 4, "disagree": 0}, "on_each_pair's_order": {"agree": 6, "disagree": 0}, "mean_difference": -16.2, "mean_absolute_difference_as_percent_of_the_mean_size": 51.1, "mean_absolute_difference_in_changes_between_members_as_percent_of_their_mean_size": 8.2}, "PBEsol against r²SCAN+rVV10": {"on_each_member's_sign": {"agree": 4, "disagree": 0}, "on_each_pair's_order": {"agree": 6, "disagree": 0}, "mean_difference": -16.3, "mean_absolute_difference_as_percent_of_the_mean_size": 51.2, "mean_absolute_difference_in_changes_between_members_as_percent_of_their_mean_size": 19.7}, "LDA against r²SCAN+rVV10": {"on_each_member's_sign": {"agree": 4, "disagree": 0}, "on_each_pair's_order": {"agree": 6, "disagree": 0}, "mean_difference": -4.28, "mean_absolute_difference_as_percent_of_the_mean_size": 13.4, "mean_absolute_difference_in_changes_between_members_as_percent_of_their_mean_size": 15.8}, "HSE06 against r²SCAN+rVV10": {"on_each_member's_sign": {"agree": 4, "disagree": 0}, "on_each_pair's_order": {"agree": 5, "disagree": 0, "too_close_to_tell": 1}, "mean_difference": -27.3, "mean_absolute_difference_as_percent_of_the_mean_size": 85.8, "mean_absolute_difference_in_changes_between_members_as_percent_of_their_mean_size": 17.3}}}, {"quantity": "the tetragonal (P4₂/nmc) phase's energy over the polar phase's, in meV per formula unit", "methods_and_checks": ["DFT, from structures that the learned potential PET-MAD proposed. Each semilocal functional has its own relaxations, and any other method is a single point on those of r²SCAN+rVV10. The nearest checks against measurements follow, for r²SCAN+rVV10. The tetragonal phase's energy over the monoclinic's at 0 K, against the heats of that change in hot HfO2 and ZrO2: 28% too high on 2 values (mark 30%); the change is 98% off. This missed our marks. Whether the dopants with which one lab found a high remanent polarisation (Y, La, Sr, Ba, Nd, Sm and Er) favour polar over monoclinic HfO2, at 6.25%, more than those with a low one (Al, Ga, In, Mg, Co and Ni): 42 of 42 pairs go the right way. This met our marks. The order within either group wasn't tested. Which way HfO2's phases move with more Y, Sr, Ba, Mg or Ce, against experiment: 5 of 6 go the right way. This met our marks. The wrong one is Mg's."], "members": [{"member": "n = 0 (Hf16Zr16O64)", "r²SCAN+rVV10": 53.9, "r²SCAN": 56.4, "PBEsol": 50.5, "LDA": 39.2, "HSE06": 54.2}, {"member": "n = 2 (Hf15Zr15Sn2O64)", "note": "Its own record lists a doubt. Of the Hf and Zr that could have eight bonds in the tetragonal cell, fewer keep them in r²SCAN (60%) than in r²SCAN+rVV10 (100%). So that cell has distorted there, and part of the difference between the functionals is one of structure.", "r²SCAN+rVV10": 50.3, "PBEsol": 46.5, "LDA": 37.1, "HSE06": 48.4}, {"member": "n = 4 (Hf14Zr14Sn4O64)", "r²SCAN+rVV10": 44.1, "r²SCAN": 41.9, "PBEsol": 40.4, "LDA": 37.1, "HSE06": 37.1}, {"member": "n = 6 (Hf13Zr13Sn6O64)", "r²SCAN+rVV10": 40.6, "r²SCAN": 38.0, "PBEsol": 34.7, "LDA": 32.5, "HSE06": 34.1}, {"member": "n = 12 (Sn12Hf10Zr10O64)", "note": "No value, as the polar phase relaxed to a structure nearer to the Pbcn phase."}]}, {"quantity": "the polar phase's gap, in eV", "methods_and_checks": ["DFT, from structures that the learned potential PET-MAD proposed. Each semilocal functional has its own relaxations, and any other method is a single point on those of r²SCAN+rVV10. The gap counts a defect's level. The nearest checks against measurements follow. The HSE06 gap, against a film of Hf0.5Zr0.5O2: 6% too high on 1 value (mark 10%). This met our marks."], "members": [{"member": "n = 0 (Hf16Zr16O64)", "r²SCAN+rVV10": 4.58, "r²SCAN": 4.58, "PBEsol": 4.03, "LDA": 4.05, "HSE06": 5.72}, {"member": "n = 2 (Hf15Zr15Sn2O64)", "r²SCAN+rVV10": 4.31, "r²SCAN": 4.3, "PBEsol": 3.64, "LDA": 3.69, "HSE06": 5.41}, {"member": "n = 4 (Hf14Zr14Sn4O64)", "r²SCAN+rVV10": 4.29, "r²SCAN": 4.3, "PBEsol": 3.62, "LDA": 3.66, "HSE06": 5.4}, {"member": "n = 6 (Hf13Zr13Sn6O64)", "r²SCAN+rVV10": 4.09, "r²SCAN": 4.15, "PBEsol": 3.35, "LDA": 3.43, "HSE06": 5.16}, {"member": "n = 12 (Sn12Hf10Zr10O64)", "note": "No value, as the polar phase relaxed to a structure nearer to the Pbcn phase."}], "agreement": {"margin": 0.03, "all methods": {"on_each_member's_sign": {"agree": 4, "disagree": 0}, "on_each_pair's_order": {"agree": 5, "disagree": 0, "too_close_to_tell": 1}}, "r²SCAN against r²SCAN+rVV10": {"on_each_member's_sign": {"agree": 4, "disagree": 0}, "on_each_pair's_order": {"agree": 5, "disagree": 0, "too_close_to_tell": 1}, "mean_difference": 0.015, "mean_absolute_difference_as_percent_of_the_mean_size": 0.5, "mean_absolute_difference_in_changes_between_members_as_percent_of_their_mean_size": 14.8}, "PBEsol against r²SCAN+rVV10": {"on_each_member's_sign": {"agree": 4, "disagree": 0}, "on_each_pair's_order": {"agree": 5, "disagree": 0, "too_close_to_tell": 1}, "mean_difference": -0.657, "mean_absolute_difference_as_percent_of_the_mean_size": 15.2, "mean_absolute_difference_in_changes_between_members_as_percent_of_their_mean_size": 38.3}, "LDA against r²SCAN+rVV10": {"on_each_member's_sign": {"agree": 4, "disagree": 0}, "on_each_pair's_order": {"agree": 5, "disagree": 0, "too_close_to_tell": 1}, "mean_difference": -0.61, "mean_absolute_difference_as_percent_of_the_mean_size": 14.1, "mean_absolute_difference_in_changes_between_members_as_percent_of_their_mean_size": 26.8}, "HSE06 against r²SCAN+rVV10": {"on_each_member's_sign": {"agree": 4, "disagree": 0}, "on_each_pair's_order": {"agree": 5, "disagree": 0, "too_close_to_tell": 1}, "mean_difference": 1.11, "mean_absolute_difference_as_percent_of_the_mean_size": 25.6, "mean_absolute_difference_in_changes_between_members_as_percent_of_their_mean_size": 14.8}}}, {"quantity": "the barrier to uniform reversal by the tetragonal structure, in meV per formula unit", "methods_and_checks": ["DFT, from structures that the learned potential PET-MAD proposed. Each semilocal functional has its own relaxations, and any other method is a single point on those of r²SCAN+rVV10. A barrier is its top over the starting state, so it leaves out the larger climb from any lower structure on the way. Barriers have no measured values. The nearest checks against measurements follow, for r²SCAN+rVV10. The steepest slope of a uniform reversal's energy against its polarisation, on the route where it's least, against the coercive fields along c of (111) HfO2 films with Ce, Y or Zr: 7.7 times as large on 5 values (mark 50%). This missed our marks. Films switch by nuclei and moving walls."], "members": [{"member": "n = 0 (Hf16Zr16O64)", "r²SCAN+rVV10": 62.2, "r²SCAN": 61.1, "PBEsol": 59.2, "LDA": 56.9, "HSE06": 59.4}, {"member": "n = 2 (Hf15Zr15Sn2O64)", "r²SCAN+rVV10": 58.6, "r²SCAN": 57.7, "PBEsol": 54.5, "LDA": 53.7, "HSE06": 53.7}, {"member": "n = 4 (Hf14Zr14Sn4O64)", "r²SCAN+rVV10": 57.1, "r²SCAN": 56.8, "PBEsol": 52.1, "LDA": 51.4, "HSE06": 55.0}, {"member": "n = 6 (Hf13Zr13Sn6O64)", "r²SCAN+rVV10": 52.2, "r²SCAN": 50.8, "PBEsol": 48.0, "LDA": 47.7, "HSE06": 46.8}, {"member": "n = 12 (Sn12Hf10Zr10O64)", "note": "No value, as the polar phase relaxed to a structure nearer to the Pbcn phase."}], "agreement": {"margin": 2.0, "all methods": {"on_each_member's_sign": {"agree": 4, "disagree": 0}, "on_each_pair's_order": {"agree": 5, "disagree": 0, "too_close_to_tell": 1}}, "r²SCAN against r²SCAN+rVV10": {"on_each_member's_sign": {"agree": 4, "disagree": 0}, "on_each_pair's_order": {"agree": 5, "disagree": 0, "too_close_to_tell": 1}, "mean_difference": -0.925, "mean_absolute_difference_as_percent_of_the_mean_size": 1.6, "mean_absolute_difference_in_changes_between_members_as_percent_of_their_mean_size": 11.1}, "PBEsol against r²SCAN+rVV10": {"on_each_member's_sign": {"agree": 4, "disagree": 0}, "on_each_pair's_order": {"agree": 5, "disagree": 0, "too_close_to_tell": 1}, "mean_difference": -4.08, "mean_absolute_difference_as_percent_of_the_mean_size": 7.1, "mean_absolute_difference_in_changes_between_members_as_percent_of_their_mean_size": 19.4}, "LDA against r²SCAN+rVV10": {"on_each_member's_sign": {"agree": 4, "disagree": 0}, "on_each_pair's_order": {"agree": 5, "disagree": 0, "too_close_to_tell": 1}, "mean_difference": -5.1, "mean_absolute_difference_as_percent_of_the_mean_size": 8.9, "mean_absolute_difference_in_changes_between_members_as_percent_of_their_mean_size": 12.7}, "HSE06 against r²SCAN+rVV10": {"on_each_member's_sign": {"agree": 4, "disagree": 0}, "on_each_pair's_order": {"agree": 5, "disagree": 0, "too_close_to_tell": 1}, "mean_difference": -3.8, "mean_absolute_difference_as_percent_of_the_mean_size": 6.6, "mean_absolute_difference_in_changes_between_members_as_percent_of_their_mean_size": 38.1}}}, {"quantity": "the barrier to uniform reversal across the cation planes, in meV per formula unit", "methods_and_checks": ["DFT, from structures that the learned potential PET-MAD proposed. Each semilocal functional has its own relaxations, and any other method is a single point on those of r²SCAN+rVV10. A barrier is its top over the starting state, so it leaves out the larger climb from any lower structure on the way. Barriers have no measured values. The nearest checks against measurements follow, for r²SCAN+rVV10. The steepest slope of a uniform reversal's energy against its polarisation, on the route where it's least, against the coercive fields along c of (111) HfO2 films with Ce, Y or Zr: 7.7 times as large on 5 values (mark 50%). This missed our marks. Films switch by nuclei and moving walls."], "members": [{"member": "n = 0 (Hf16Zr16O64)", "r²SCAN+rVV10": 148.2, "r²SCAN": 161.8, "PBEsol": 152.4, "LDA": 148.3, "HSE06": 181.5}, {"member": "n = 2 (Hf15Zr15Sn2O64)", "r²SCAN+rVV10": 147.9, "r²SCAN": 162.0, "PBEsol": 151.6, "LDA": 147.1, "HSE06": 180.8}, {"member": "n = 4 (Hf14Zr14Sn4O64)", "r²SCAN+rVV10": 147.0, "r²SCAN": 162.4, "PBEsol": 150.0, "LDA": 144.6, "HSE06": 179.8}, {"member": "n = 6 (Hf13Zr13Sn6O64)", "r²SCAN+rVV10": 147.5, "r²SCAN": 165.2, "PBEsol": 149.3, "LDA": 142.6, "HSE06": 182.7}, {"member": "n = 12 (Sn12Hf10Zr10O64)", "note": "No value, as the polar phase relaxed to a structure nearer to the Pbcn phase."}], "agreement": {"margin": 2.0, "all methods": {"on_each_member's_sign": {"agree": 4, "disagree": 0}, "on_each_pair's_order": {"agree": 0, "disagree": 2, "too_close_to_tell": 4}}, "r²SCAN against r²SCAN+rVV10": {"on_each_member's_sign": {"agree": 4, "disagree": 0}, "on_each_pair's_order": {"agree": 0, "disagree": 0, "too_close_to_tell": 6}, "mean_difference": 15.2, "mean_absolute_difference_as_percent_of_the_mean_size": 10.3, "mean_absolute_difference_in_changes_between_members_as_percent_of_their_mean_size": null}, "PBEsol against r²SCAN+rVV10": {"on_each_member's_sign": {"agree": 4, "disagree": 0}, "on_each_pair's_order": {"agree": 0, "disagree": 0, "too_close_to_tell": 6}, "mean_difference": 3.18, "mean_absolute_difference_as_percent_of_the_mean_size": 2.2, "mean_absolute_difference_in_changes_between_members_as_percent_of_their_mean_size": null}, "LDA against r²SCAN+rVV10": {"on_each_member's_sign": {"agree": 4, "disagree": 0}, "on_each_pair's_order": {"agree": 0, "disagree": 0, "too_close_to_tell": 6}, "mean_difference": -2.0, "mean_absolute_difference_as_percent_of_the_mean_size": 1.4, "mean_absolute_difference_in_changes_between_members_as_percent_of_their_mean_size": null}, "HSE06 against r²SCAN+rVV10": {"on_each_member's_sign": {"agree": 4, "disagree": 0}, "on_each_pair's_order": {"agree": 0, "disagree": 0, "too_close_to_tell": 6}, "mean_difference": 33.6, "mean_absolute_difference_as_percent_of_the_mean_size": 22.7, "mean_absolute_difference_in_changes_between_members_as_percent_of_their_mean_size": null}}}, {"quantity": "the barrier on the lowest free path found, in meV per formula unit", "methods_and_checks": ["DFT, from structures that the learned potential PET-MAD proposed. Each semilocal functional has its own relaxations, and any other method is a single point on those of r²SCAN+rVV10. A barrier is its top over the starting state, so it leaves out the larger climb from any lower structure on the way. On a free path the rows of atoms needn't reverse in step, so its barrier depends on the cell's size. The main method is r²SCAN+rVV10. The other methods have only the saddle that is highest in the main one. Barriers have no measured values. The nearest checks against measurements follow, for r²SCAN+rVV10. The steepest slope of a uniform reversal's energy against its polarisation, on the route where it's least, against the coercive fields along c of (111) HfO2 films with Ce, Y or Zr: 7.7 times as large on 5 values (mark 50%). This missed our marks. Films switch by nuclei and moving walls."], "members": [{"member": "n = 0 (Hf16Zr16O64)", "r²SCAN+rVV10": 56.8, "r²SCAN": 61.4, "PBEsol": 56.3, "LDA": 55.9}, {"member": "n = 2 (Hf15Zr15Sn2O64)", "r²SCAN+rVV10": 56.4, "PBEsol": 56.0, "LDA": 55.3}, {"member": "n = 4 (Hf14Zr14Sn4O64)", "note": "Its own record lists a doubt. On the free path HSE06 has only a point at the r²SCAN+rVV10 top, and is much lower there. Its own top may lie elsewhere on that path and be higher. The free path's top lies at 0.90 eV a cell in PET-MAD and 1.51 in r²SCAN+rVV10, where an atom has moved 0.11 Å from the path. So the search is a poor guide here, and it wasn't tested that this saddle still joins the two states.", "r²SCAN+rVV10": 47.0, "r²SCAN": 23.3, "PBEsol": 50.8, "LDA": 42.8, "HSE06": 3.4}, {"member": "n = 6 (Hf13Zr13Sn6O64)", "note": "Its own record lists a doubt. The structure found as the free path's top lies no higher than an end of its path in HSE06 (-12.9 meV per formula unit), so it's no top there, and isn't given as a barrier. The free path's top lies at 0.34 eV a cell in PET-MAD and 0.86 in r²SCAN+rVV10, where an atom has moved 0.13 Å from the path. So the search is a poor guide here, and it wasn't tested that this saddle still joins the two states.", "r²SCAN+rVV10": 26.9, "r²SCAN": 7.4, "PBEsol": 31.2, "LDA": 37.6}, {"member": "n = 12 (Sn12Hf10Zr10O64)", "note": "No value, as the polar phase relaxed to a structure nearer to the Pbcn phase."}]}, {"quantity": "the polarisation that reverses by the tetragonal structure, in μC/cm²", "methods_and_checks": ["DFT, from structures that the learned potential PET-MAD proposed. Each semilocal functional has its own relaxations, and any other method is a single point on those of r²SCAN+rVV10. The nearest checks against measurements follow, for r²SCAN+rVV10. The polarisation by the tetragonal route, against spontaneous ones inferred from Y-doped HfO2 films: 12% off on 3 values (mark 20%). This met our marks. That polarisation, against √3 times the remanent one of (111) HfO2 films with Ce, Y or Zr: 2.1 times as large on 5 values (mark 20%); the changes are 46% off; 2 of 2 go the right way. This missed our marks. A remanent value counts only the part of a film that is polar and switches."], "members": [{"member": "n = 0 (Hf16Zr16O64)", "r²SCAN+rVV10": 53.8, "r²SCAN": 52.0, "PBEsol": 54.5, "LDA": 56.7}, {"member": "n = 2 (Hf15Zr15Sn2O64)", "r²SCAN+rVV10": 52.2, "r²SCAN": 49.7, "PBEsol": 52.8, "LDA": 55.3}, {"member": "n = 4 (Hf14Zr14Sn4O64)", "r²SCAN+rVV10": 50.2, "r²SCAN": 46.4, "PBEsol": 50.5, "LDA": 53.6}, {"member": "n = 6 (Hf13Zr13Sn6O64)", "r²SCAN+rVV10": 46.7, "r²SCAN": 40.4, "PBEsol": 47.4, "LDA": 51.6}, {"member": "n = 12 (Sn12Hf10Zr10O64)", "note": "No value, as the polar phase relaxed to a structure nearer to the Pbcn phase."}], "agreement": {"margin": 0.3, "all methods": {"on_each_member's_sign": {"agree": 4, "disagree": 0}, "on_each_pair's_order": {"agree": 6, "disagree": 0}}, "r²SCAN against r²SCAN+rVV10": {"on_each_member's_sign": {"agree": 4, "disagree": 0}, "on_each_pair's_order": {"agree": 6, "disagree": 0}, "mean_difference": -3.6, "mean_absolute_difference_as_percent_of_the_mean_size": 7.1, "mean_absolute_difference_in_changes_between_members_as_percent_of_their_mean_size": 63.5}, "PBEsol against r²SCAN+rVV10": {"on_each_member's_sign": {"agree": 4, "disagree": 0}, "on_each_pair's_order": {"agree": 6, "disagree": 0}, "mean_difference": 0.575, "mean_absolute_difference_as_percent_of_the_mean_size": 1.1, "mean_absolute_difference_in_changes_between_members_as_percent_of_their_mean_size": 5.6}, "LDA against r²SCAN+rVV10": {"on_each_member's_sign": {"agree": 4, "disagree": 0}, "on_each_pair's_order": {"agree": 6, "disagree": 0}, "mean_difference": 3.57, "mean_absolute_difference_as_percent_of_the_mean_size": 7.0, "mean_absolute_difference_in_changes_between_members_as_percent_of_their_mean_size": 27.0}}}, {"quantity": "the polarisation that reverses across the cation planes, in μC/cm²", "methods_and_checks": ["DFT, from structures that the learned potential PET-MAD proposed. Each semilocal functional has its own relaxations, and any other method is a single point on those of r²SCAN+rVV10. The nearest checks against measurements follow, for r²SCAN+rVV10. The polarisation by the tetragonal route, against spontaneous ones inferred from Y-doped HfO2 films: 12% off on 3 values (mark 20%). This met our marks. That polarisation, against √3 times the remanent one of (111) HfO2 films with Ce, Y or Zr: 2.1 times as large on 5 values (mark 20%); the changes are 46% off; 2 of 2 go the right way. This missed our marks. A remanent value counts only the part of a film that is polar and switches."], "members": [{"member": "n = 0 (Hf16Zr16O64)", "r²SCAN+rVV10": 67.3, "r²SCAN": 68.5, "PBEsol": 67.0, "LDA": 66.7}, {"member": "n = 2 (Hf15Zr15Sn2O64)", "r²SCAN+rVV10": 69.0, "r²SCAN": 70.8, "PBEsol": 68.6}, {"member": "n = 4 (Hf14Zr14Sn4O64)", "r²SCAN+rVV10": 71.0, "r²SCAN": 74.3, "PBEsol": 70.8, "LDA": 69.7}, {"member": "n = 6 (Hf13Zr13Sn6O64)", "r²SCAN+rVV10": 74.1, "r²SCAN": 79.0, "PBEsol": 73.5, "LDA": 71.5}, {"member": "n = 12 (Sn12Hf10Zr10O64)", "note": "No value, as the polar phase relaxed to a structure nearer to the Pbcn phase."}]}]}